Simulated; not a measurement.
{"formula": "CsAgCl3", "space_group": "I4/mmm", "property": "optical response and colour of a metal", "method": {"name": "r²SCAN+rVV10", "program": "dft", "known_error": "In our tests on 21 metals, its reflectance near 633 nm missed the measured one by 4 percentage points in the median, but by 19 to 28 in copper, TiN and AuAl₂, and in an earlier test by 38 in VN."}, "notes": ["The spectrum is that of independent particles, without local fields or spin–orbit coupling. The free electrons' damping isn't calculated, but taken as 0.1 eV. The transitions between bands are smeared by 0.1 eV, and their lifetimes, which would smooth peaks and dips, are left out.", "A reflectance is a flat surface's at normal incidence, and the colour is that of its mirror reflection in daylight. They and ε are means over polarisations. The film is free-standing and has that mean ε, and the sunlight is AM1.5G. The sphere is far smaller than the wavelength, and a value for a range is a mean over photon energy. The dip is the lowest clear local minimum from 390 to 750 nm, and its place is only rough.", "r²SCAN+rVV10 puts the filled d bands of Ag too high, so any transitions from them begin too low, in a true metal by some tenths of an eV.", "The lowest plasmon is taken as the first energy at which ε₁ rises through zero with an ε₂ under 2, or under 5 if that zero is sharp. The strongest peak of energy loss can lie far higher."], "caution": "The crystal's structure or ground state is in some doubt; see the notes after the results.", "structure": {"cell": {"a": 7.201, "c": 10.354}, "sites": [["Cs", "4d", 0, 0.5, 0.25], ["Ag", "2a", 0, 0, 0], ["Ag", "2b", 0, 0, 0.5], ["Cl", "4e", 0, 0, 0.2354], ["Cl", "8h", 0.2575, 0.2575, 0]], "relaxed_in": "r²SCAN+rVV10", "starting_structure": "a measured one from the Crystallography Open Database"}, "values": {"unscreened_plasma_energy_of_free_electrons_eV": 2.18, "least_unscreened_plasma_energy_over_polarisations_eV": 1.71, "polarisation_of_plasmon_and_onset": "across c", "lowest_plasmon_eV": 2.17, "interband_onset_eV": null, "width_of_clear_window_above_plasmon_eV": 0.0, "reflectance_percent": {"450 nm": 3, "550 nm": 14, "633 nm": 30, "650 nm": 35}, "permittivity_at_633_nm": {"ε1": -0.61, "ε2": 1.4}, "dip_in_reflectance": {"wavelength_nm": 420, "reflectance_percent": 1}, "interband_ε2": {"0.5 eV": 35, "0.75 eV": 16, "1 eV": 8.1, "1.25 eV": 3.3, "1.5 eV": 2.6, "2 eV": 1.3, "3 eV": 0.18, "5 eV": 0.07}, "plasmonic_quality_−ε1/ε2_at_633_nm": 0.44, "colour_CIELAB": {"L*": 47, "a*": 12, "b*": 42, "C*": 44}, "sunlight_absorbed_by_an_opaque_piece_percent": 60, "daylight_through_a_10_nm_film_percent": 87, "width_of_hyperbolic_range_eV": 0.0, "absorption_of_a_small_sphere_in_water_um2_per_um3": {"400 to 700 nm": 17, "700 to 1350 nm": 34}, "mean_interband_ε2_from_800_to_2500_nm": 11}, "ground_state": {"method": "r²SCAN+rVV10", "program": "dft", "energy_above_hull_meV_per_atom": 0, "magnetic_order": "none"}, "notes_on_the_results": {"notes": ["The free electrons' plasma energy is 2.18 eV (2.4 across c and 1.7 along c). The plasmon is given for light polarised across c, where the crystal conducts best. That polarisation's ε₁ first rises through zero at 0.37 eV, but with an ε₂ of 47 that is too damped to count as a plasmon. The lowest zero that is sharp, or has little loss, is the plasmon at 2.17 eV. By axis, the lowest plasmons are: 2.17 eV (a zero at 0.37 eV is too damped) across c and 2.00 eV (a zero at 0.42 eV is too damped) along c.", "Up to 8 eV, the mean ε₂ of the transitions between bands has local peaks of 36 at 0.5 eV and 1.5 at 6.7 eV. For light polarised across c, the ε₂ of the transitions between bands is already over 1 at 0.3 eV, the lowest energy that is looked at, so no onset is given. But it falls under 1 higher up. Counting only energies below 5 eV, it stays there longest from 2.42 eV, and that stretch ends at 5.67 eV. It is over 1 at the plasmon, so no clear window, in which it would stay under 1, opens there.", "At 633 nm, by axis, ε is −0.80 + 1.4i across c and −0.21 + 1.4i along c. Depending on the polarisation, it reflects 35% across c and 22% along c, a contrast of 13 points.", "Between 0.5 and 5 eV, a small sphere of it in water absorbs with its most prominent peak at 1.39 eV, where its cross-section for each volume is 64 μm² per μm³ and ε is −3.3 + 1.9i. The sphere's plasmon needs ε₁ near −3.5 and a small ε₂.", "From 0.43 eV to 0.91 eV, ε₁ is negative for one polarisation and positive for another, and that is the widest of several such stretches. But to count as hyperbolic it has to be larger in size than ε₂ in both, and no such range is 0.05 eV wide. Within that stretch it comes nearest at 0.68 eV, where ε is −26 + 26i across c and 8.5 + 12i along c.", "The remaining notes are on the crystal's structure and ground state.", "Only estimates put some other structures of this formula higher, so one may still be lower. They rest on stored DFT results in the DFT code's r²SCAN, shifted by a fit to the scale of the DFT code's r²SCAN+rVV10. Only the shift depends on structures that a learned potential relaxed.", "By the formula's charges, there are holes on its Ag or its anions, which r²SCAN+rVV10 may spread too far. So the real crystal may have moments or a gap, as most other salts with such holes do in our calculations."]}, "run_times": {"this_property": ["r²SCAN+rVV10 single point with independent-particle optics (10 atoms, 6×6×6 k-mesh, 74 empty bands): 45 min on 4 vCPUs (Intel Xeon)."]}}